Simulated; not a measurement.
{"formula": "NiRhBi2", "space_group": "P-3m1", "property": "Bader charges", "method": {"name": "r²SCAN, with Bader's analysis of the density", "program": "our DFT code", "known_error": "In our tests on over 100 crystals, our DFT code's and VASP's mean charges of an element differed by 0.01 e in the median, and by about 0.3 e at most, in perchlorates, where our DFT code's match a calculation with all the electrons."}, "notes": ["A Bader charge is not an oxidation state: in a salt it's usually smaller, and in an alloy it also counts how the atoms share the space.", "Our own script averages the atoms' charges, and gives any maximum of the density on a bond between two like atoms of a non-metal or metalloid to those atoms.", "Electrons between the atoms, as in an electride, count as an atom's unless the density has a maximum there.", "The values leave out spin–orbit coupling."], "values": {"mean_charges_e": {"Ni": -0.12, "Rh": -0.53, "Bi": 0.33}, "mean_basin_volumes_Å3": {"Ni": 13.7, "Rh": 19.0, "Bi": 24.0}}, "structure": {"cell": {"a": 4.147, "c": 5.416}, "sites": [["Ni", "1a", 0, 0, 0], ["Rh", "1b", 0, 0, 0.5], ["Bi", "2d", "1/3", "2/3", 0.2427]], "relaxed_in": "r²SCAN", "starting_structure": "a calculated one, made by putting other elements into a structure from the Materials Project or the Crystallography Open Database and relaxing it with the learned potential PET-OMat"}, "ground_state": {"method": "r²SCAN", "program": "our DFT code", "energy_above_hull_meV_per_atom": 83, "magnetic_order": "none"}, "run_times": {"this_property": ["Our DFT code, r²SCAN single point with Bader charges (4 atoms, 3,072 k-points): 19 s on 4 vCPUs (AMD EPYC)."]}}